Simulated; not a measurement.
{"formula": "Ta2NbRh", "space_group": "Ama2", "property": "electric field gradients and quadrupole couplings", "method": {"name": "r²SCAN", "program": "dft", "known_error": "In our tests on 74 crystals, 83 quadrupole couplings of various elements lay typically 10% from the measured ones, and within 25% four times in five, though small ones can be far off."}, "notes": ["The gradients are for atoms at rest. Vzz is the tensor's principal value of largest size. A coupling is the size of eQVzz/h, for the isotope's tabulated quadrupole moment Q (Stone, IAEA, INDC(NDS)-0833, 2021). A site's number counts its element's sites in the structure's order.", "Spin–orbit coupling is left out, which can move the gradients at and beside Ta. In our tests it moved some heavy elements' by next to nothing, and Bi's in Bi₂Se₃ by over half."], "caution": "Some of these results are doubtful; see the notes after them.", "values": {"sites": {"Ta1": {"Vzz_1e21_V_per_m2": 16.8, "asymmetry": 0.0, "isotope": "181Ta", "quadrupole_coupling_size_MHz": 1286, "highest_NQR_line_MHz": 276}, "Ta2": {"Vzz_1e21_V_per_m2": 20.7, "asymmetry": 0.15, "isotope": "181Ta", "quadrupole_coupling_size_MHz": 1590, "highest_NQR_line_MHz": 340}, "Nb": {"Vzz_1e21_V_per_m2": 9.4, "asymmetry": 0.13, "Vzz_axis": "towards a neighbouring Ta", "isotope": "93Nb", "quadrupole_coupling_size_MHz": 72.7, "highest_NQR_line_MHz": 12.1}, "Rh": {"Vzz_1e21_V_per_m2": -0.83, "asymmetry": 0.3}}}, "structure": {"cell": {"a": 5.159, "b": 7.26, "c": 7.259}, "sites": [["Ta", "4a", 0, 0, 0], ["Ta", "4b", 0.25, 0.125, 0.3741], ["Nb", "4b", 0.25, 0.3747, 0.1245], ["Rh", "4b", 0.25, 0.2518, 0.7495]], "relaxed_in": "r²SCAN", "starting_structure": "a calculated one from the Open Quantum Materials Database"}, "ground_state": {"method": "r²SCAN", "program": "dft", "energy_above_hull_meV_per_atom": 0, "magnetic_order": "none"}, "notes_on_the_results": {"notes": ["Among the atoms of Nb, Vzz lies along 2 different directions.", "By Löwdin's projections, Nb's d orbitals hold 4.35 electrons, and dxy + dx²−y² − (dxz + dyz)/2 − dz² is −0.42, with z along the axis of Vzz. These counts move charge from anions to cations, so they compare only between sites with like neighbours, and to about 0.03 electron. A positive imbalance makes Vzz more positive, but uneven p orbitals, which aren't counted, often outweigh it.", "At Ta1, Ta2 and Rh, a coarser mesh of k-points may change the gradient by up to a quarter, or by 0.04 × 10²¹ V/m² where it is small."]}, "run_times": {"this_property": ["r²SCAN single point with electric field gradients, 2 runs (8 atoms): 17 s (1,372 k-points) and 28 s (2,816 k-points) on 16 vCPUs (AMD EPYC).", "r²SCAN single point (8 atoms, 640 k-points): 37 s on 4 vCPUs (AMD EPYC).", "Together these used 14 vCPU-minutes."]}}